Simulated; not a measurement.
{"what": "The passage of one Mo atom through monolayer 1H-NbS₂ with no defect.", "series": ["Metals through monolayer 1H-NbS₂ with no defect (the metal changes)", "Mo through openings in monolayer 1H-NbS₂ (the opening changes)", "Mo through sheets with no defect (the sheet changes)"], "method": "Plane-wave PAW DFT in our DFT code, with a smooth cutoff about 450 eV, Gaussian smearing of 0.1 eV, a dipole correction and a search for lower electronic states at each minimum and top. Structures, and every value that names no other method, are from rev-vdW-DF2 on a shifted 2×2 k-mesh, at its own lattice constant. The values of r²SCAN+rVV10, RPBE are single points at those structures, and not their own minima or saddles. RPBE has no dispersion. In our tests r²SCAN+rVV10 made cells of this sheet magnetic with no guest, which is probably false and makes that method's values noisy. Each value under energies includes the change that rev-vdW-DF2 gave on a shifted 4×4 k-mesh. The periodic cell is neutral, with one guest, and the sheet free-standing, with no substrate, metal film or field. Energies are static, with no zero-point or thermal terms, and with collinear spin and no spin–orbit coupling.", "search": "The learned potential PET-MAD-S 1.6 proposed the structures: it dropped the atom on up to ten spots of each face (or of one, where they're alike) and put it at 16 random places in the sheet, all within 2.5 Å of the cell's middle, and relaxed 11 ways through, of which 2 had their minima relaxed in DFT. The minima and tops given here were then relaxed in rev-vdW-DF2, with every atom free and the cell fixed, the tops by a climbing elastic band. The atom was also dropped on any of the usual sites that those lacked in rev-vdW-DF2 itself. The path is the lowest over all those hops, which may be joined through copies by symmetry. Hops that looked far lower than the highest weren't climbed. No path was tried on which the atom stays behind in place of one of the sheet's, so a lower route may exist. The landings and the path were chosen on the coarser k-mesh. In choosing the deepest minimum, one more within 0.15 eV of the lowest was also compared on the finer one.", "lab_check": "The barriers are unchecked, as we found no measured one for a metal's passage through a known opening. Against related measurements, mostly on supported sheets or bulk crystals, r²SCAN+rVV10 missed two of our marks. Taking a top under the free atom's energy plus 0.3 eV as passable, it gave 4 of 5 reported outcomes (3 of them inferred with DFT's help), but not the only one that was blocked, Au at bilayer silica. For K on graphene it gave a binding 46% (0.46 eV) stronger, and a height just over 7% lower, than those on graphite, against marks of 25% and 7%. It met our marks on 6 bond lengths in graphene's holes (1.2% off on average; 4 are EXAFS fits of N-doped carbon powders) and on adatoms' sites and magnetism (5 of 6 right, but not Co's site).", "known_errors": "The search can miss a lower path or minimum. A second one, with other random starts and twice the effort, moved 5 of 58 random cases' barriers by over 0.1 eV: one down by 0.4 eV (53%), and four up by 8 to 14%. Another learned potential led DFT to a barrier over 0.1 eV lower in 2 of 27 (by 4 to 5%), and to such a deeper minimum in 1 of 28 (by 7% of its binding). Cells about twice as large moved 10 barriers by 0.05 eV on average (1.5% of their mean, but 45% of the smallest), and their binding energies by up to 7%, though the cases that depend most on the k-mesh weren't among them. In 4 cases VASP, on the same structures, differed by up to 0.02 eV in the barrier (at most 8%) and up to 0.13 eV in the binding energy (29% of that one).", "definitions": "A minimum counts if the guest has pulled none of the sheet's atoms from its place, or else only where no other was found. A landing is the lowest such one that an atom dropped from that side relaxed into, which can lie within the sheet, or at which the proposed paths stopped at over 2.1 Å from the middle on that side, if the way from there has the same top. A barrier is the path's top over that landing, so it leaves out the energy to get away again afterwards. The binding energy is the free atom's and the empty sheet's, less that of the deepest minimum that counts, which needn't lie on the path. A height is over the sheet's middle plane, as that lies about the atom. The solid metal is bcc Mo.", "empty_sheet": {"cell": "Nb16S32", "unstrained_lattice_constant_A": 3.332, "faces_are_alike": true, "widest_straight_channel_radius_to_the_nuclei_A": 1.91, "cell_moment_muB": {"rev-vdW-DF2": 0.0, "r²SCAN+rVV10": 0.0, "RPBE": 0.03}, "work_function_of_the_upper_face_eV": 6.26}, "free_atom_moment_muB": {"rev-vdW-DF2": 6.0, "r²SCAN+rVV10": 6.0, "RPBE": 6.0}, "energies": {"barrier_from_above_eV": {"rev-vdW-DF2": 2.05, "r²SCAN+rVV10": 2.19, "RPBE": 1.9}, "binding_energy_eV": {"rev-vdW-DF2": 5.71, "r²SCAN+rVV10": 4.38, "RPBE": 4.52}, "top_over_the_free_atom_eV": {"rev-vdW-DF2": -3.46, "r²SCAN+rVV10": -1.98, "RPBE": -2.44}, "top_over_the_deepest_minimum_eV": {"rev-vdW-DF2": 2.25, "r²SCAN+rVV10": 2.4, "RPBE": 2.08}, "deepest_minimum_over_the_solid_metal_eV": {"rev-vdW-DF2": 1.06}, "top_over_the_solid_metal_eV": {"rev-vdW-DF2": 3.3}}, "rates": {"about": "log₁₀ of the passages a second of an atom at the upper landing, by Arrhenius's law with an assumed, and not calculated, attempt frequency of 10¹³ per second. It leaves out getting away on the far side, and the atom's leaving by easier ways.", "at_100_C": {"rev-vdW-DF2": -14.7, "r²SCAN+rVV10": -16.6, "RPBE": -12.7, "spread_in_decades": 3.9}, "at_400_C": {"rev-vdW-DF2": -2.3, "r²SCAN+rVV10": -3.4, "RPBE": -1.2, "spread_in_decades": 2.2}}, "landing_from_above": {"nearest_neighbours_A": {"S": [2.24, 2.24, 2.24], "Nb": [2.89, 2.89, 2.92]}, "guest_hirshfeld_moment_muB": 0.1, "guest_bader_charge_e": 0.83, "largest_move_of_a_sheet_atom_A": 0.29, "cell_moment_muB": {"rev-vdW-DF2": 0.75, "r²SCAN+rVV10": 2.37, "RPBE": 2.07}, "about_the_moments": "On the finer k-mesh rev-vdW-DF2 gives the cell 0.97 μB, so these moments, and the splitting of any levels, come partly from the coarser one.", "work_function_of_the_upper_face_eV": 5.57}, "top_of_the_path": {"nearest_neighbours_A": {"S": [2.19, 2.37, 2.4, 2.43], "Nb": [2.79, 2.79, 3.17, 3.27]}, "guest_hirshfeld_moment_muB": 0.0, "guest_bader_charge_e": 0.96, "sheet_bonds_opened": ["Nb–S from 2.48 to 3.01 Å", "Nb–S from 2.48 to 3.25 Å", "Nb–S from 2.48 to 3.98 Å", "Nb–S from 2.49 to 4.16 Å", "Nb–S from 2.47 to 4.14 Å"], "sheet_bonds_made": ["Nb–S from 4.15 to 2.50 Å"], "largest_move_of_a_sheet_atom_A": 1.38, "cell_moment_muB": {"rev-vdW-DF2": 0.0, "r²SCAN+rVV10": 0.32, "RPBE": 0.0}, "work_function_of_the_upper_face_eV": 5.86, "energy_of_bending_the_sheet_alone_eV": 5.46}, "structures": {"about": "Cartesian positions in Å, from rev-vdW-DF2, of the guest and of 24 of the sheet's atoms about its way.", "cell": [[13.329, 0.0, 0.0], [-6.664, 11.543, 0.0], [0.0, 0.0, 17.0]], "empty": ["Nb 0.02 1.92 0.00", "S 1.66 0.96 1.58", "S 1.66 0.96 -1.58", "S -0.01 3.85 1.56", "S -0.01 3.85 -1.56", "Nb 3.37 -3.85 0.00", "Nb 1.66 -0.95 0.00", "S 3.32 -1.92 1.56", "S 3.32 -1.92 -1.56", "Nb 3.31 1.93 0.00", "Nb -3.31 -3.85 0.00", "S -1.67 -4.81 1.58", "S -1.67 -4.81 -1.58", "S -3.34 -1.92 1.56", "S -3.34 -1.92 -1.56", "Nb -3.35 1.93 0.00", "S -1.67 0.96 1.55", "S -1.67 0.96 -1.55", "Nb -0.02 -3.84 0.00", "S 1.66 -4.81 1.55", "S 1.66 -4.81 -1.55", "Nb -1.66 -0.98 0.00", "S 0.00 -1.92 1.57", "S 0.00 -1.92 -1.57"], "landing_from_above": ["Mo -0.02 0.01 2.21", "Nb 0.00 1.96 0.08", "S 1.88 1.07 1.68", "S 1.63 0.94 -1.50", "S 0.00 3.88 1.62", "S 0.00 3.82 -1.55", "Nb 3.32 -3.82 0.00", "Nb 1.71 -0.99 0.08", "S 3.37 -1.94 1.62", "S 3.31 -1.91 -1.55", "Nb 3.37 1.95 -0.04", "Nb -3.30 -3.82 0.00", "S -1.67 -4.87 1.52", "S -1.68 -4.79 -1.61", "S -3.36 -1.94 1.62", "S -3.31 -1.91 -1.55", "Nb -3.38 1.95 -0.04", "S -1.90 1.10 1.67", "S -1.63 0.94 -1.50", "Nb 0.00 -3.90 -0.04", "S 1.68 -4.87 1.52", "S 1.68 -4.79 -1.61", "Nb -1.70 -0.98 0.08", "S 0.01 -2.17 1.68", "S 0.00 -1.88 -1.50"], "top_of_the_path": ["Mo 0.09 -0.87 -1.43", "Nb -0.01 2.04 0.06", "S 1.69 0.86 1.47", "S 1.52 1.04 -1.76", "S -0.02 3.90 1.61", "S -0.01 3.85 -1.55", "Nb 3.33 -3.95 -0.33", "Nb 2.80 -0.83 -0.76", "S 3.33 -2.00 1.25", "S 3.36 -2.31 -2.33", "Nb 3.26 2.15 0.26", "Nb -3.37 -3.84 0.06", "S -1.49 -4.68 1.36", "S -1.91 -4.87 -1.71", "S -3.38 -2.05 1.85", "S -3.43 -1.83 -1.30", "Nb -3.38 1.98 0.12", "S -1.68 1.17 1.79", "S -1.63 0.84 -1.47", "Nb 0.00 -3.91 -0.56", "S 1.60 -4.70 1.21", "S 1.74 -5.02 -1.89", "Nb -1.96 -0.74 0.45", "S 0.09 -1.85 0.72", "S -0.14 -2.59 -2.77"]}, "run_times": ["relaxation with rev-vdW-DF2 in our DFT code (3 atoms): 11 s on 8 vCPUs (AMD EPYC).", "starting structures, relaxed by the learned potential PET-MAD-S 1.6 (48 atoms): 43 s on 4 vCPUs (AMD EPYC).", "rev-vdW-DF2 relaxations in our DFT code, with searches for lower electronic states, 14 runs (48 to 49 atoms): 61 to 275 s each on 16 vCPUs (AMD EPYC).", "a search for resting places and paths, by the learned potential PET-MAD-S 1.6 (49 atoms): 658 s on 8 vCPUs (Intel Xeon).", "rev-vdW-DF2 climbing elastic band in our DFT code, with a search for lower electronic states at its top, 3 runs (49 atoms): 325 to 530 s each on 16 vCPUs (AMD EPYC).", "single points in our DFT code, with searches for lower electronic states, by rev-vdW-DF2, r²SCAN+rVV10, RPBE, 6 runs (1 to 49 atoms): 28 to 1,438 s each on 16 vCPUs (AMD EPYC, Intel Xeon 6975P-C).", "single points in our DFT code, with searches for lower electronic states, by rev-vdW-DF2 (48 atoms): 167 s on 16 vCPUs (AMD EPYC).", "rev-vdW-DF2 relaxation of the solid metal in our DFT code (1 atoms): 11 s on 8 vCPUs (AMD EPYC)."]}